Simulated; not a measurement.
{"material": "amorphous SiO₂/largely crystalline HfO₂ with an oxide layer of 75% Ge and 25% Ba", "family": "dipole layers between amorphous silica and largely crystalline hafnia", "design": {"dopant": "Ba", "codopant": "Ge", "share": 75}, "added_cations_1e14_per_cm2": {"Ba": 1.81, "Ge": 5.44}, "method": "Learned potentials made this structure. NEP89 quenched the two films, and PET-MAD relaxed them, and then, with every mass set to 25 u, melted the middle of the stack at 5000 K, held it at 3200 K for 4.5 ps, cooled it to 1400 K in 9 ps and then to 100 K, and relaxed it. r²SCAN at 500 eV (PAW, Γ point, dipole correction) then relaxed it for up to 12 steps, towards 0.12 eV/Å. Atoms tagged 0 stayed where the potentials put them, and those tagged 2 moved as one body. The undoped stacks' and crystalline oxides' values were calculated beforehand in the DFT code, with the same PAW files. A threshold shift is the vacuum step of a blank, which is the same stack with a layer of HfO₂, less this stack's.", "check_against_measurements": "This method missed its check: for six elements, differences between mean shifts were 0.32 V off, where 0.25 was allowed and predicting no change gives 0.44. That supports a large change's direction, and not its size. The other quantities are unchecked. No measured shift was compared for Ba. No measured shift was compared for Ge.", "limits": "There is no silicon channel, gate metal or fixed charge, and the layer was put at the interface by hand. The potentials have no explicit long-range electrostatics. PET-MAD's energies favour large dipoles more than r²SCAN's do, so it probably exaggerates differences between layers. The slab's free faces can set its gap. The melt's height is fixed by an assumed volume for each oxide, which the added thickness mostly repeats.", "note": "This is one small glass. Its step scatters from glass to glass by 0.6 to 1.2 V, depending on the layer, so only the mean of many is a prediction. A state's shares are as the DFT code divides it among the atoms, and another division would give other shares.", "zero_of_the_shifts": "The blank only adds HfO₂ to HfO₂, which should shift nothing, yet its vacuum step lies 0.26 ± 0.05 V from that of the stack with no layer, for an unknown cause. So the zero of these shifts is unsure by about that much, and those from the blank were mostly more negative than the measured ones.", "threshold_shift_of_all_cells_V": {"mean": -0.513, "standard_error": 0.077, "cells": 126, "mean_from_the_stack_with_no_layer": -0.243}, "r2SCAN": {"vacuum_step_hafnia_less_silica_eV": -0.614, "slab_gap_eV": 3.797, "highest_filled_state_shares": {"O": 0.94, "Si": 0.0, "Hf": 0.04, "Ge": 0.0, "Ba": 0.01}, "lowest_empty_state_shares": {"O": 0.63, "Si": 0.06, "Hf": 0.05, "Ge": 0.25, "Ba": 0.02}, "threshold_shift_V": -0.676, "largest_force_left_eV_per_angstrom": 0.064, "dopants": {"Ba": {"effective_coordination_number": 5.0, "oxygen_bond_angstrom": 2.719, "share_of_its_oxygens_on_Si": 0.45, "share_of_its_oxygens_on_Hf": 0.36}, "Ge": {"effective_coordination_number": 3.99, "oxygen_bond_angstrom": 1.756, "share_of_its_oxygens_on_Si": 0.48, "share_of_its_oxygens_on_Hf": 0.33}}, "Si_O_Si_bridges": 42, "oxygens_on_one_Si": 12, "O_O_bonds": 0}, "structure_from_the_learned_potentials": {"cell_angstrom": [10.5, 10.5, 29.0], "elements": "O O O Si O Si Si Si Si O O O Si O O Si O O Si O Si O O Si O Si O Si O Si O O O O O Si O O Si O Si O O O O O O Si O O O O O O O Si O Si Si Si Si O Si O O O O O Si O O O O Hf O Hf Hf O O O O O O O O O Hf Hf O O O Hf O Hf O O O O Hf O Hf O O O Hf O Hf Hf O O O O Hf Hf Hf O Hf Hf O Hf O O O Hf Hf Hf O O O Hf O Hf O O O O O O O O Hf O O O O O Ge O O O Ge Ge O Ba O Ge O O Ba Ge O O O O Ge O", "tags": "1010011110010111110000110000100011111101010100100001000111101011010101002212212212222111212111222221221121112122122111121111221212211121211112221111111111111111111111", "positions_angstrom": [[3.102, 5.431, 9.83], [8.64, 5.703, 7.417], [2.129, 9.784, 9.014], [5.654, 4.928, 6.607], [6.681, 10.021, 8.717], [6.034, 0.955, 8.989], [9.337, 3.067, 15.514], [2.202, 8.638, 12.021], [1.734, 4.889, 9.115], [6.353, 4.644, 8.054], [8.553, 8.902, 7.299], [10.178, 0.036, 14.471], [1.719, 0.686, 8.398], [7.154, 1.858, 9.725], [6.289, 2.203, 13.811], [8.458, 1.206, 10.452], [4.894, 0.55, 10.113], [9.635, 2.27, 10.356], [2.967, 1.622, 5.829], [2.766, 3.223, 5.518], [8.082, 9.222, 8.796], [2.188, 3.916, 7.887], [7.913, 7.941, 9.755], [0.663, 2.598, 10.622], [8.873, 7.211, 5.27], [7.969, 4.474, 8.264], [9.904, 9.843, 5.258], [2.728, 4.519, 6.472], [6.484, 7.649, 14.111], [0.227, 0.651, 5.799], [0.451, 7.987, 6.639], [4.494, 1.259, 5.336], [0.848, 9.497, 12.279], [8.941, 10.343, 9.683], [8.242, 4.684, 9.826], [2.81, 8.353, 9.225], [1.54, 1.647, 9.67], [6.142, 8.956, 11.459], [8.563, 2.838, 5.876], [1.055, 2.509, 12.188], [8.208, 5.837, 5.846], [5.708, 4.7, 10.584], [2.876, 1.287, 7.423], [7.381, 6.439, 11.716], [8.455, 3.114, 7.49], [5.592, 3.574, 5.742], [8.898, 2.717, 14.006], [9.53, 8.482, 6.085], [0.432, 0.506, 7.414], [6.58, 5.996, 5.799], [1.726, 0.815, 5.137], [2.085, 7.827, 10.61], [4.114, 5.325, 6.733], [0.811, 6.047, 8.426], [7.326, 1.817, 5.461], [7.506, 8.037, 11.35], [3.582, 9.572, 11.912], [2.25, 3.324, 12.933], [4.799, 9.542, 10.77], [1.43, 6.865, 7.174], [7.234, 4.942, 11.062], [1.761, 5.754, 6.022], [7.646, 2.418, 13.02], [0.849, 4.141, 10.2], [8.563, 4.352, 5.19], [4.267, 5.981, 12.504], [5.712, 1.647, 7.574], [4.371, 8.499, 9.608], [5.797, 2.002, 6.003], [8.057, 1.167, 12.034], [2.737, 7.598, 7.804], [9.898, 2.016, 5.495], [8.187, 2.982, 22.05], [9.66, 9.982, 23.434], [4.304, 8.303, 20.208], [9.662, 2.982, 23.434], [1.823, 8.231, 22.331], [6.818, 8.395, 20.183], [0.456, 4.73, 23.802], [2.936, 6.481, 22.047], [9.366, 10.026, 17.558], [5.657, 6.483, 21.853], [8.515, 1.233, 23.863], [3.264, 4.732, 23.861], [8.185, 6.485, 22.051], [3.114, 3.722, 16.723], [5.49, 3.148, 19.755], [3.009, 8.274, 18.682], [0.456, 8.232, 23.805], [9.654, 8.225, 19.559], [5.656, 9.982, 21.854], [5.48, 10.058, 19.724], [1.252, 4.615, 20.164], [0.516, 6.405, 19.537], [0.41, 2.981, 21.846], [5.704, 1.231, 23.81], [2.938, 2.982, 22.046], [8.516, 8.234, 23.863], [4.41, 2.98, 23.437], [1.282, 2.375, 17.952], [7.074, 1.233, 22.338], [3.263, 1.232, 23.86], [2.282, 7.708, 13.35], [1.603, 9.807, 18.248], [7.075, 4.733, 22.337], [4.308, 1.497, 19.567], [5.537, 6.573, 19.758], [0.265, 9.886, 19.738], [0.407, 9.98, 21.848], [6.825, 4.694, 20.214], [0.408, 6.482, 21.848], [8.517, 4.734, 23.862], [8.032, 8.341, 18.397], [7.072, 8.233, 22.34], [1.825, 4.73, 22.331], [1.62, 1.16, 20.19], [3.996, 5.392, 17.212], [2.759, 0.976, 18.347], [1.999, 6.576, 18.162], [4.407, 9.981, 23.438], [1.604, 8.223, 20.244], [4.154, 9.92, 18.143], [9.562, 5.713, 18.506], [7.829, 4.734, 17.995], [1.824, 1.232, 22.331], [9.661, 6.482, 23.434], [9.579, 1.011, 19.842], [5.705, 4.731, 23.807], [9.516, 7.914, 14.376], [4.408, 6.48, 23.437], [5.66, 2.981, 21.853], [8.068, 1.374, 18.564], [8.64, 8.892, 12.121], [7.124, 6.557, 18.601], [3.263, 8.232, 23.859], [4.391, 4.805, 19.28], [0.456, 1.233, 23.802], [6.678, 2.844, 18.174], [9.074, 3.207, 18.801], [6.82, 1.257, 20.23], [0.346, 2.838, 19.651], [2.935, 9.982, 22.047], [8.184, 9.983, 22.05], [5.704, 8.232, 23.812], [4.58, 7.183, 17.993], [8.518, 4.313, 16.1], [7.821, 8.158, 14.991], [7.62, 9.95, 15.222], [5.882, 4.978, 16.914], [0.441, 3.152, 15.503], [2.967, 6.148, 13.718], [2.047, 2.61, 15.96], [2.757, 2.54, 14.236], [4.858, 0.402, 14.629], [1.828, 4.872, 13.302], [9.137, 0.056, 15.894], [7.563, 3.871, 12.221], [3.473, 3.393, 11.826], [6.293, 5.138, 14.46], [9.94, 9.205, 13.278], [8.827, 1.735, 16.415], [6.919, 10.099, 18.255], [2.819, 1.055, 16.306], [3.705, 6.072, 15.255], [4.096, 4.875, 11.144], [8.099, 7.567, 16.575]]}, "structure_after_r2SCAN": {"cell_angstrom": [10.5, 10.5, 29.0], "elements": "O O O Si O Si Si Si Si O O O Si O O Si O O Si O Si O O Si O Si O Si O Si O O O O O Si O O Si O Si O O O O O O Si O O O O O O O Si O Si Si Si Si O Si O O O O O Si O O O O Hf O Hf Hf O O O O O O O O O Hf Hf O O O Hf O Hf O O O O Hf O Hf O O O Hf O Hf Hf O O O O Hf Hf Hf O Hf Hf O Hf O O O Hf Hf Hf O O O Hf O Hf O O O O O O O O Hf O O O O O Ge O O O Ge Ge O Ba O Ge O O Ba Ge O O O O Ge O", "tags": "1010011110010111110000110000100011111101010100100001000111101011010101002212212212222111212111222221221121112122122111121111221212211121211112221111111111111111111111", "positions_angstrom": [[3.126, 5.348, 9.863], [8.64, 5.703, 7.417], [2.139, 9.784, 9.015], [5.654, 4.928, 6.607], [6.681, 10.021, 8.717], [6.032, 0.952, 8.993], [9.353, 2.802, 15.516], [2.264, 8.512, 12.028], [1.74, 4.882, 9.126], [6.353, 4.644, 8.054], [8.553, 8.902, 7.299], [10.234, -0.186, 14.494], [1.719, 0.686, 8.398], [7.168, 1.852, 9.701], [6.278, 2.14, 13.78], [8.461, 1.183, 10.435], [4.917, 0.531, 10.138], [9.629, 2.253, 10.369], [2.967, 1.622, 5.829], [2.766, 3.223, 5.518], [8.082, 9.222, 8.796], [2.188, 3.916, 7.887], [7.917, 7.927, 9.732], [0.655, 2.591, 10.625], [8.873, 7.211, 5.27], [7.969, 4.474, 8.264], [9.904, 9.843, 5.258], [2.728, 4.519, 6.472], [6.523, 7.48, 14.004], [0.227, 0.651, 5.799], [0.451, 7.987, 6.639], [4.494, 1.259, 5.336], [0.898, 9.339, 12.301], [8.956, 10.332, 9.662], [8.257, 4.634, 9.821], [2.836, 8.357, 9.216], [1.533, 1.654, 9.658], [6.174, 8.915, 11.448], [8.563, 2.838, 5.876], [1.049, 2.458, 12.179], [8.208, 5.837, 5.846], [5.733, 4.542, 10.601], [2.876, 1.287, 7.423], [7.383, 6.367, 11.654], [8.455, 3.114, 7.49], [5.592, 3.574, 5.742], [8.905, 2.507, 13.999], [9.53, 8.482, 6.085], [0.432, 0.506, 7.414], [6.58, 5.996, 5.799], [1.726, 0.815, 5.137], [2.137, 7.772, 10.58], [4.114, 5.325, 6.733], [0.811, 6.047, 8.426], [7.326, 1.817, 5.461], [7.521, 7.967, 11.336], [3.623, 9.479, 11.922], [2.291, 3.157, 12.961], [4.832, 9.508, 10.77], [1.43, 6.865, 7.174], [7.251, 4.85, 11.07], [1.761, 5.754, 6.022], [7.646, 2.316, 13.001], [0.836, 4.134, 10.198], [8.563, 4.352, 5.19], [4.331, 5.822, 12.528], [5.712, 1.647, 7.574], [4.399, 8.508, 9.574], [5.797, 2.002, 6.003], [8.024, 1.075, 11.995], [2.737, 7.598, 7.804], [9.898, 2.016, 5.495], [8.19, 2.64, 22.056], [9.664, 9.639, 23.441], [4.324, 7.964, 20.235], [9.665, 2.639, 23.441], [1.826, 7.889, 22.338], [6.842, 8.066, 20.174], [0.459, 4.387, 23.809], [2.939, 6.139, 22.053], [9.373, 9.724, 17.525], [5.66, 6.141, 21.859], [8.518, 0.89, 23.87], [3.267, 4.389, 23.867], [8.188, 6.142, 22.057], [3.087, 3.551, 16.583], [5.505, 2.816, 19.76], [3.041, 7.946, 18.705], [0.459, 7.89, 23.812], [9.68, 7.894, 19.498], [5.659, 9.639, 21.86], [5.504, 9.725, 19.735], [1.272, 4.278, 20.174], [0.55, 6.063, 19.533], [0.413, 2.638, 21.853], [5.707, 0.889, 23.816], [2.941, 2.639, 22.053], [8.519, 7.891, 23.87], [4.413, 2.638, 23.443], [1.359, 2.1, 17.95], [7.076, 0.89, 22.345], [3.266, 0.89, 23.866], [2.358, 7.543, 13.323], [1.622, 9.474, 18.249], [7.078, 4.39, 22.343], [4.327, 1.17, 19.568], [5.58, 6.243, 19.762], [0.289, 9.546, 19.749], [0.41, 9.638, 21.854], [6.842, 4.357, 20.211], [0.411, 6.14, 21.854], [8.52, 4.392, 23.869], [8.041, 8.017, 18.362], [7.074, 7.89, 22.346], [1.828, 4.387, 22.338], [1.637, 0.825, 20.181], [4.031, 5.118, 17.223], [2.778, 0.637, 18.354], [2.063, 6.237, 18.184], [4.41, 9.639, 23.444], [1.619, 7.888, 20.247], [4.174, 9.589, 18.165], [9.611, 5.364, 18.504], [7.853, 4.398, 18.02], [1.827, 0.89, 22.337], [9.664, 6.14, 23.441], [9.604, 0.664, 19.831], [5.708, 4.388, 23.814], [9.542, 7.71, 14.342], [4.411, 6.138, 23.444], [5.662, 2.638, 21.859], [8.088, 1.042, 18.577], [8.685, 8.785, 12.104], [7.188, 6.229, 18.618], [3.266, 7.889, 23.865], [4.414, 4.476, 19.268], [0.458, 0.89, 23.809], [6.692, 2.502, 18.18], [9.097, 2.865, 18.819], [6.836, 0.922, 20.234], [0.376, 2.508, 19.651], [2.938, 9.639, 22.054], [8.187, 9.64, 22.057], [5.706, 7.889, 23.818], [4.649, 6.887, 18.016], [8.555, 4.047, 16.121], [7.835, 7.955, 14.939], [7.65, 9.743, 15.183], [5.911, 4.659, 16.939], [0.454, 2.843, 15.504], [3.056, 5.999, 13.763], [2.067, 2.332, 15.954], [2.749, 2.253, 14.205], [4.884, 0.25, 14.588], [1.926, 4.698, 13.406], [9.161, -0.188, 15.887], [7.636, 3.794, 12.229], [3.495, 3.25, 11.833], [6.382, 4.972, 14.522], [9.984, 9.02, 13.275], [8.836, 1.476, 16.411], [6.932, 9.771, 18.262], [2.904, 0.812, 16.322], [3.813, 5.97, 15.293], [4.12, 4.736, 11.164], [8.018, 7.277, 16.506]]}, "run_times": ["melt and quench of 2 cells with the learned potential PET-MAD, 64 runs (166 atoms): 2,185 to 6,612 s each on 4 vCPUs (AMD EPYC, Intel Xeon).", "r²SCAN relaxation, 128 runs (166 atoms): 106 to 1,053 s each on 16 vCPUs (AMD EPYC, Intel Xeon).", "HSE06 single point, 4 runs (166 atoms): 388 to 528 s each on 16 vCPUs (AMD EPYC)."]}